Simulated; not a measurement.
{"formula": "TlSrCrCl6", "space_group": "P-31c", "property": "Bader charges", "method": {"name": "r²SCAN+U+rVV10 (U = 1 eV on Cr), with Bader's analysis of the density", "program": "our DFT code", "known_error": "In our tests on over 100 crystals, our DFT code's and VASP's mean charges of an element differed by 0.01 e in the median, and by about 0.3 e at most, in perchlorates, where our DFT code's match a calculation with all the electrons."}, "notes": ["A Bader charge is not an oxidation state: in a salt it's usually smaller, and in an alloy it also counts how the atoms share the space.", "Our own script averages the atoms' charges, and gives any maximum of the density on a bond between two like atoms of a non-metal or metalloid to those atoms.", "The values leave out spin–orbit coupling.", "The remaining notes are on the crystal's structure and ground state.", "In our tests on five chlorides and bromides, the gap in r²SCAN with a U was up to 1.5 eV too narrow.", "r²SCAN+U+rVV10 can choose the wrong magnetic order, or give one to a crystal that really has none."], "caution": "The crystal's structure or ground state is in some doubt; see the notes after the results.", "values": {"mean_charges_e": {"Tl": 0.79, "Sr": 1.64, "Cr": 1.67, "Cl": -0.68}, "mean_basin_volumes_Å3": {"Tl": 32.0, "Sr": 19.4, "Cr": 9.2, "Cl": 32.9}}, "structure": {"cell": {"a": 7.02, "c": 12.345}, "sites": [["Tl", "2b", 0, 0, 0], ["Sr", "2c", "1/3", "2/3", 0.25], ["Cr", "2d", "2/3", "1/3", 0.25], ["Cl", "12i", 0.0552, 0.3983, 0.6376]], "relaxed_in": "r²SCAN+U+rVV10 (U = 1 eV on Cr)", "starting_structure": "a calculated one from the Alexandria database"}, "ground_state": {"method": "r²SCAN+U+rVV10", "program": "our DFT code", "energy_above_hull_meV_per_atom": 77, "magnetic_order": "antiferromagnetic", "kind_of_order_is_decided_in_this_method": false}, "notes_on_the_results": {"notes": ["The basins leave out 2% of the cell, where the density is under 0.001 electrons per bohr³.", "The remaining notes are on the crystal's structure and ground state.", "The magnetic order is undecided, since the lowest states are too close to rank with confidence. The spins lie 7.0 Å or more apart and hardly couple, so they would be paramagnetic at all but the lowest temperatures."]}, "run_times": {"this_property": ["Our DFT code, r²SCAN+U+rVV10 single point with Bader charges (36 atoms, 54 k-points, spin-polarised): 49 s on 16 vCPUs (AMD EPYC)."]}}